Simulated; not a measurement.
{"formula": "Ba4SnP", "space_group": "P4/mmm", "property": "relaxed structure and formation energy", "method": {"name": "r²SCAN", "program": "dft", "known_error": "On alloys and other crystals with few anions or none in our tests, it missed measured formation enthalpies by 0.05 eV per atom and volumes by 1.5% on average. Its competing phases and elements may have used any of our builds. Put on one zero, their energies agreed within 0.13 meV per atom in nine of ten, but about one magnetic run in fifty ended in another state."}, "notes": ["A learned potential took the relaxation's first steps, and DFT finished it. No distortion of lower symmetry was looked for, except any that an order of spins or orbitals brings, so the crystal may be unstable against one.", "The values with spin–orbit coupling rest on a further run, with no atom moved and the spins started along c. All the others leave it out.", "The hull is built from a list of measured and predicted phases of these elements, in the same method. Most of those were relaxed by a learned potential and then loosely by DFT, which in a few left the potential's cell as it was.", "The states at the Fermi level are averaged over about 0.1 eV.", "The formation energy is relative to bcc Ba, grey Sn and black P (measured enthalpies usually start from red P or else from white P, which lies higher).", "Our list of phases has no other structure of this formula, so none was compared.", "r²SCAN puts grey tin, the reference for Sn, about 0.1 eV per atom too far below white tin, the metal (against the real difference in Mehl et al., arXiv:2010.07168). So a metal's formation energy can be about 0.1 eV too high for each Sn atom, as our fit to measured intermetallics also finds, with a wide scatter. That changes its energy above the hull only where elemental Sn is a competing phase."], "caution": "Some of these results are doubtful; see the notes after them.", "values": {"formation_energy_eV_per_atom": -0.872, "energy_above_hull_meV_per_atom": 32, "cohesive_energy_eV_per_atom": 3.34, "band_gap_eV": 0.0, "states_at_fermi_level_per_eV_per_atom": 0.27, "unenhanced_sommerfeld_coefficient_mJ_per_K2_per_mol_of_atoms": 0.64, "density_g_per_cm3": 4.48, "volume_Å3_per_atom": 43.18, "magnetic_order": "ferromagnetic", "kind_of_order_is_decided_in_this_method": false, "net_moment_μB_per_formula_unit": 0.92, "formation_energy_with_spin_orbit_eV_per_atom": -0.873, "band_gap_with_spin_orbit_eV": 0.0, "states_at_fermi_level_with_spin_orbit_per_eV_per_atom": 0.28, "dimensions_of_bonding": 3, "is_polar": false, "nearest_neighbours_Å": {"Ba–P": 3.4, "Ba–Sn": 3.56}, "neighbours": {"Ba": "2 P at 3.40 Å and 2 Sn at 3.56 Å", "Sn": "8 Ba at 3.56 Å [cube]", "P": "8 Ba at 3.40 Å [PBa₈ cube]"}, "shortest_distances_of_other_pairs_Å": {"Ba–Ba": 3.74}, "lowest_mixture_of_other_formulas": [{"formula": "Ba2Sn", "space_group": "Pnma", "share_of_atoms": 0.5, "formation_energy_eV_per_atom": -0.769, "structure_is_from": "the Materials Project"}, {"formula": "Ba5P3", "space_group": "P6_3/mcm", "share_of_atoms": 0.444, "formation_energy_eV_per_atom": -1.168, "structure_is_by_analogy": true}, {"formula": "Ba", "share_of_atoms": 0.056}], "energy_above_that_mixture_meV_per_atom": 32}, "structure": {"cell": {"a": 5.671, "c": 8.057}, "sites": [["Ba", "4i", 0, 0.5, 0.2682], ["Sn", "1a", 0, 0, 0], ["P", "1d", 0.5, 0.5, 0.5]], "relaxed_in": "r²SCAN", "before_relaxation": {"source": "a guess, made by putting other elements into a known structure and scaling its cell", "space_group": "P4/mmm", "cell": {"a": 5.734, "c": 8.105}, "sites": [["Ba", "4i", 0, 0.5, 0.2556], ["Sn", "1a", 0, 0, 0], ["P", "1d", 0.5, 0.5, 0.5]]}}, "notes_on_the_results": {"notes": ["The magnetic order is undecided, since a rougher run with opposed spins, which are slight within the atomic spheres, ended near or below parallel spins and wasn't followed up. DFT often gives a metal weak moments that the real one lacks, so this one's may not be real.", "Its electrons could fill whole bands, but these overlap the next by at least 0.85 eV."]}, "run_times": {"relaxation_and_ground_state": ["The learned potential PET-MAD, first guess at the structure, which DFT may not use (6 atoms): 14 s on 4 vCPUs (AMD EPYC).", "r²SCAN single point, 10 runs: from 7 s (6 atoms, 108 k-points, light settings) to 39 s (6 atoms, 108 k-points, spin-polarised, light settings) on 4 vCPUs (AMD EPYC), summing to 3.6 min.", "r²SCAN relaxation, 3 runs (6 atoms, 5 steps): from 13 s (150 k-points, spin-polarised) to 22 s (360 k-points, spin-polarised) on 16 vCPUs (AMD EPYC), summing to 48 s.", "r²SCAN single point with band energies (6 atoms, 360 k-points, bands at 90 k-points, spin-polarised): 14 s on 16 vCPUs (AMD EPYC).", "r²SCAN single point with band energies (6 atoms, 360 k-points, bands at 6 k-points, spin-polarised): 25 s on 4 vCPUs (AMD EPYC).", "r²SCAN single point with density of states (6 atoms, 72 k-points, 576-point k-mesh for the density of states, spin-polarised): 22 s on 4 vCPUs (AMD EPYC).", "r²SCAN+SOC single point with density of states (6 atoms, 72 k-points, 576-point k-mesh for the density of states): 77 s on 16 vCPUs (Intel Xeon).", "Together these used 55 vCPU-minutes."]}}